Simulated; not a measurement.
{"formula": "PbMnCl6", "space_group": "R-3m", "property": "magnetic ground state among collinear orders", "method": {"name": "r²SCAN+U+rVV10 (U = 1.7 eV on Mn)", "program": "dft", "known_error": "On oxides and halides with a U in our tests, it told rightly whether a magnet has a net moment or is an antiferromagnet in 158 of 184, missed measured ordered moments by 0.3 μB on average, and gave an order to 10 of 11 that really have none. Its competing phases and elements may have used any of our builds. Put on one zero, their energies agreed within 0.13 meV per atom in nine of ten, but about one magnetic run in fifty ended in another state."}, "notes": ["The moments are spins alone, and a site's is that within a sphere whose radius is about 0.4 of its atom's shortest bond.", "The values with spin–orbit coupling rest on a further run, with no atom moved and the spins started along c. All the others leave it out.", "In our tests on five chlorides and bromides, the gap in r²SCAN with a U was up to 1.5 eV too narrow."], "caution": "Some of these results are doubtful; see the notes after them.", "values": {"magnetic_order": "antiferromagnetic", "kind_of_order_is_decided_in_this_method": true, "net_moment_μB_per_formula_unit": 0.0, "site_moments_μB": {"Mn": [3.15, -3.15], "Cl": [0.04, -0.04]}, "with_spin_orbit": {"sizes_of_spin_moments_μB": {"Mn": 3.15}}, "without_it_on_the_same_k_points": {"sizes_of_spin_moments_μB": {"Mn": 3.15}}, "list_of_orders": [{"order": "the ground state's order (spins opposed in half of the Mn–Mn pairs at 6.16 Å)", "energy_meV_per_magnetic_atom": -18.8}, {"order": "spins opposed in 1/3 of the Mn–Mn pairs at 6.16 Å", "energy_meV_per_magnetic_atom": -13.2}, {"order": "spins opposed in 2/3 of the Mn–Mn pairs at 6.16 Å", "energy_meV_per_magnetic_atom": -12.5}, {"order": "spins opposed in all of the Mn–Mn pairs at 6.16 Å", "energy_meV_per_magnetic_atom": -2.5}, {"order": "parallel spins", "energy_meV_per_magnetic_atom": 0}]}, "structure": {"cell": {"a": 9.792, "c": 7.367}, "sites": [["Pb", "3a", 0, 0, 0], ["Mn", "3b", 0, 0, 0.5], ["Cl", "18h", 0.1089, 0.8911, 0.6814]], "relaxed_in": "r²SCAN+U+rVV10 (U = 1.7 eV on Mn)", "starting_structure": "a calculated one, made by putting other elements into a structure from the Materials Project or the Crystallography Open Database and relaxing it with the learned potential PET-OMat"}, "ground_state": {"method": "r²SCAN+U+rVV10", "program": "dft", "energy_above_hull_meV_per_atom": 85}, "notes_on_the_results": {"notes": ["By their coarse meshes of k-points, the list's energies can be several meV off.", "Another structure of this formula, one built by analogy with a form of BaMnCl₆, in space group C2/c, lies 70 meV per atom below the crystal.", "Spins are opposed in half of the Mn–Mn pairs at 6.16 Å and in half at 7.37 Å. The spins form (001) layers 2.5 Å apart, two up and two down. With its spins parallel, the net moment is 3.00 μB per formula unit, which counts the spin outside the spheres too.", "This is the lowest state found from nine collinear starts. The list's distances and energies, per Mn, are from rougher runs with fewer k-points, on the structure relaxed from parallel spins. With the two compared states relaxed and with the full k-points, this state lies 16.3 meV per Mn below parallel spins."]}}